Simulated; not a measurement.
{"formula": "Pt6CuAl", "space_group": "P4/mmm", "property": "plasma frequency and Fermi velocity", "method": {"name": "r²SCAN", "program": "The DFT code and BoltzTraP2 26.3.1", "known_error": "In our tests on 28 metals, its plasma frequencies missed the measured ones by 13% in the median and were mostly too high, most of all in the magnets Fe and FeSn, at 1.7 and 2.6 times the measured."}, "notes": ["BoltzTraP2 interpolated the bands from 1092 irreducible k-points. The sums over the Fermi surface are at 300 K, without spin–orbit coupling. The plasma frequency is Drude's, unscreened. All electrons are taken to have one mean free path λ, which isn't calculated. Correlations that make electrons heavier are left out."], "values": {"plasma_frequency_eV": 5.98, "rms_fermi_velocity_1e5_m_per_s": 4.46, "resistivity_times_mean_free_path_1e-16_ohm_m2": 6.8, "lowest_plasma_frequency_eV": 5.88, "highest_plasma_frequency_eV": 6.04, "resistivity_times_mean_free_path_along_best_axis_1e-16_ohm_m2": 6.73, "resistivity_times_mean_free_path_along_worst_axis_1e-16_ohm_m2": 6.94}, "structure": {"cell": {"a": 3.878, "c": 7.759}, "sites": [["Pt", "1a", 0, 0, 0], ["Pt", "1b", 0, 0, 0.5], ["Pt", "4i", 0, 0.5, 0.251], ["Cu", "1c", 0.5, 0.5, 0], ["Al", "1d", 0.5, 0.5, 0.5]], "relaxed_in": "r²SCAN", "starting_structure": "a calculated one from the Alexandria database"}, "ground_state": {"method": "r²SCAN", "program": "dft", "energy_above_hull_meV_per_atom": 25, "magnetic_order": "none"}, "notes_on_the_results": {"notes": ["The plasma frequency is 6.04 eV in the ab plane and 5.88 along c, with a root mean square of 5.98. On their own k-mesh, these sums have 1.01 states per eV and atom at the Fermi level.", "The resistivity times λ is 6.73 × 10⁻¹⁶ Ω m² in the ab plane and 6.94 along c, with a harmonic mean of 6.80."]}, "run_times": {"this_property": ["r²SCAN single point with band energies, 2 runs (8 atoms, 384 k-points): 13 s (bands at 175 k-points) and 16 s (bands at 72 k-points) on 4 vCPUs (AMD EPYC).", "r²SCAN single point with band energies, 5 runs (8 atoms, 384 k-points): from 9 s (bands at 405 k-points) to 13 s (bands at 1,092 k-points) on 16 vCPUs (AMD EPYC), summing to 57 s.", "BoltzTraP2, band interpolation and Boltzmann transport, 4 runs (8 atoms, 8 bands): from 7 s (72 irreducible k-points) to 16 s (1,092 irreducible k-points) on 4 vCPUs (Intel Xeon), summing to 43 s.", "Together these used 20 vCPU-minutes."]}}